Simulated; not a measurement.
{"formula": "ScTiRh2", "space_group": "P4/mmm", "property": "relaxed structure and formation energy", "method": {"name": "r²SCAN", "program": "dft", "known_error": "On alloys and other crystals with few anions or none in our tests, it missed measured formation enthalpies by 0.05 eV per atom and volumes by 1.5% on average. Its competing phases and elements may have used any of our builds. Put on one zero, their energies agreed within 0.13 meV per atom in nine of ten, but about one magnetic run in fifty ended in another state."}, "notes": ["A learned potential took the relaxation's first steps, and DFT finished it. No distortion of lower symmetry was looked for, except any that an order of spins or orbitals brings, so the crystal may be unstable against one.", "The hull is built from a list of measured and predicted phases of these elements, in the same method. Most of those were relaxed by a learned potential and then loosely by DFT, which in a few left the potential's cell as it was.", "In our tests the cohesive energies of 22 transition metals missed by 0.4 eV per atom on average, and a compound carries its elements' errors in proportion.", "The states at the Fermi level are averaged over about 0.1 eV.", "The formation energy is relative to hcp Sc (ferromagnetic in r²SCAN, unlike the real metal; the moments lower that metal by about 40 meV per Sc atom), ω-Ti (lower in r²SCAN than its usual form) and fcc Rh."], "values": {"formation_energy_eV_per_atom": -0.926, "energy_above_hull_meV_per_atom": 18, "cohesive_energy_eV_per_atom": 5.82, "band_gap_eV": 0.0, "states_at_fermi_level_per_eV_per_atom": 0.69, "unenhanced_sommerfeld_coefficient_mJ_per_K2_per_mol_of_atoms": 1.63, "density_g_per_cm3": 7.89, "volume_Å3_per_atom": 15.7, "magnetic_order": "none", "dimensions_of_bonding": 3, "is_polar": false, "nearest_neighbours_Å": {"Ti–Rh": 2.66, "Sc–Rh": 2.82}, "neighbours": {"Sc": "8 Rh at 2.82 Å, 4 Sc at 3.07 Å and 2 Ti at 3.34 Å", "Ti": "8 Rh at 2.66 Å, 4 Ti at 3.07 Å and 2 Sc at 3.34 Å", "Rh": "4 Ti at 2.66 Å, 4 Sc at 2.82 Å and 5 Rh (1 at 3.06 and 4 at 3.07 Å)"}, "lowest_mixture_of_other_formulas": [{"formula": "ScRh", "space_group": "Pm-3m", "share_of_atoms": 0.5, "formation_energy_eV_per_atom": -1.075, "structure_is_from": "the Materials Project"}, {"formula": "TiRh", "space_group": "Cmcm", "share_of_atoms": 0.5, "formation_energy_eV_per_atom": -0.814, "structure_is_by_analogy": true}], "energy_above_that_mixture_meV_per_atom": 18}, "structure": {"cell": {"a": 3.068, "c": 6.672}, "sites": [["Sc", "1a", 0, 0, 0], ["Ti", "1b", 0, 0, 0.5], ["Rh", "2h", 0.5, 0.5, 0.2706]], "relaxed_in": "r²SCAN", "before_relaxation": {"source": "a calculated one from the Alexandria database", "space_group": "P4/mmm", "cell": {"a": 3.114, "c": 6.577}, "sites": [["Sc", "1a", 0, 0, 0], ["Ti", "1b", 0, 0, 0.5], ["Rh", "2h", 0.5, 0.5, 0.2674]]}}, "notes_on_the_results": {"notes": ["Another structure of this formula, one built by analogy with a form of ScHfRh₂, in space group Fm-3m, lies 27 meV per atom above the crystal.", "No lower state came from starting with parallel or opposed spins."]}, "run_times": {"relaxation_and_ground_state": ["The learned potential PET-MAD, first guess at the structure, which DFT may not use (4 atoms): 17 s on 4 vCPUs (AMD EPYC).", "r²SCAN single point, 10 runs: from 6 s (4 atoms, 144 k-points, spin-polarised) to 15 s (8 atoms, 256 k-points, spin-polarised, light settings) on 4 vCPUs (AMD EPYC), summing to 94 s.", "r²SCAN relaxation (4 atoms, 576 k-points, 7 steps): 13 s on 4 vCPUs (AMD EPYC).", "r²SCAN relaxation (4 atoms, 3,150 k-points, 4 steps): 10 s on 16 vCPUs (AMD EPYC).", "r²SCAN single point with band energies (4 atoms, 648 k-points, bands at 306 k-points): 10 s on 4 vCPUs (AMD EPYC).", "Together these used 12 vCPU-minutes."]}}